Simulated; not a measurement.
{"formula": "BaSr2LaSe4", "space_group": "P2/m", "property": "Bader charges", "method": {"name": "r²SCAN+rVV10, with Bader's analysis of the density", "program": "our DFT code", "known_error": "In our tests on over 100 crystals, our DFT code's and VASP's mean charges of an element differed by 0.01 e in the median, and by about 0.3 e at most, in perchlorates, where our DFT code's match a calculation with all the electrons."}, "notes": ["A Bader charge is not an oxidation state: in a salt it's usually smaller, and in an alloy it also counts how the atoms share the space.", "Our own script averages the atoms' charges, and gives any maximum of the density on a bond between two like atoms of a non-metal or metalloid to those atoms.", "Electrons between the atoms, as in an electride, count as an atom's unless the density has a maximum there."], "structure": {"cell": {"a": 7.673, "b": 4.417, "c": 7.719, "beta": 109.25}, "sites": [["Ba", "1a", 0, 0, 0], ["Sr", "1e", 0.5, 0.5, 0], ["Sr", "1g", 0.5, 0, 0.5], ["La", "1f", 0, 0.5, 0.5], ["Se", "2m", 0.2502, 0, 0.7402], ["Se", "2n", 0.2561, 0.5, 0.2647]], "relaxed_in": "r²SCAN+rVV10", "starting_structure": "a calculated one from the Alexandria database"}, "values": {"mean_charges_e": {"Ba": 1.34, "Sr": 1.46, "La": 1.7, "Se": -1.49}, "mean_basin_volumes_Å3": {"Ba": 26.8, "Sr": 19.8, "La": 24.3, "Se": 39.1}}, "ground_state": {"method": "r²SCAN+rVV10", "program": "our DFT code", "energy_above_hull_meV_per_atom": 51, "magnetic_order": "none"}, "run_times": {"this_property": ["Our DFT code, r²SCAN+rVV10 single point with Bader charges (8 atoms, 384 k-points): 16 s on 16 vCPUs (AMD EPYC)."]}}